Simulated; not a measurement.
{"formula": "Cu2SiS3", "space_group": "Cc", "property": "point defect", "of": {"defect": "P on Si's site"}, "method": {"name": "HSE06 supercell at one k-point, with the atoms held where r²SCAN left them after a search in PBEsol, and corrected for its size", "program": "VASP 6.6.1, with our DFT code for the band gap and the permittivities, and pydefect 0.10.1 for the correction", "known_error": "Twenty donors' levels were 0.13 eV from measured ones on average, but the eight deeper than 0.1 eV were 0.3 off and the worst 1.2."}, "notes": ["Charges from +1 to −1 were calculated, in a supercell of 48 atoms whose images lie 9.6 Å apart. There, at one mean-value k-point, away from Γ, VASP relaxed nine defect structures with PBEsol, and then, with r²SCAN, the best at each charge that the defect held. A relaxation stops, often at its first step in the second functional, once it is predicted to gain under 4 meV more in the first or 8 meV in the second, and that gain is counted. One that runs out of steps may have up to 50 meV left. The size correction (after Kumagai and Oba) uses a static permittivity of 9.0 to 10.7 by axis.", "Only the nearest neighbours are listed, so longer bonds may be left out.", "The remaining notes are on the crystal's structure and ground state.", "r²SCAN puts Cu's and Ag's filled d levels too high, so such a compound's gap is typically 0.6 to 1.1 eV too narrow, and can close."], "caution": "Some of these results are doubtful; see the notes after them.", "structure": {"cell": {"a": 6.308, "b": 11.103, "c": 6.288, "beta": 108.32}, "sites": [["Cu", "4a", 0, 0.0875, 0], ["Cu", "4a", 0, 0.2549, 0.4969], ["Si", "4a", 0.0215, 0.4152, 0.0197], ["S", "4a", 0.3716, 0.4158, 0.1168], ["S", "4a", 0.3821, 0.2387, 0.6171], ["S", "4a", 0.387, 0.0758, 0.1442]], "relaxed_in": "r²SCAN", "starting_structure": "a calculated one from the Materials Project"}, "values": {"host_band_gap_eV": 2.46, "stable_charges": [1, 0, -1], "transition_levels": [{"charges": "+1/0", "above_valence_band_eV": 0.66, "below_conduction_band_eV": 1.8}, {"charges": "0/-1", "above_valence_band_eV": 0.98, "below_conduction_band_eV": 1.47}]}, "ground_state": {"method": "r²SCAN", "program": "our DFT code", "energy_above_hull_meV_per_atom": 6, "magnetic_order": "none"}, "notes_on_the_results": {"notes": ["VASP then ran HSE06 on four of the defect's structures and on the perfect cell, with the atoms held. Those are the states that were stable in r²SCAN or might become so, and the hybrid hasn't tested any other charge. The valence-band top is the perfect cell's highest level, moved by r²SCAN's step from its k-point to the true top, and the gap of 2.5 eV is HSE06's by our DFT code.", "As the Fermi level rises through the gap, the defect's charge goes from +1 to 0, then −1. (+1/0) lies 0.66 eV above the valence-band top and 1.80 eV below the conduction-band bottom. (0/−1) lies 0.98 eV above the valence-band top and 1.47 eV below the conduction-band bottom.", "Counting from the valence-band top, the study from r²SCAN's energies, in the same gap, has (+1/0) at 0.76 eV; (0/−1) at 1.20 eV.", "At a charge of +1, it has 4 S at 2.06 to 2.31 Å, where Si had 4 S at 2.10 to 2.25 Å. At a charge of 0, with one unpaired electron and 48% of the atoms' spin on one S and one P, it has 3 S at 2.08 to 2.26 Å, where Si had 4 S at 2.10 to 2.25 Å (of which 1 S is now 2.72 Å away). At a charge of −1, it has 3 S at 2.11 to 2.34 Å, where Si had 4 S at 2.10 to 2.25 Å (of which 1 S is now 2.94 Å away).", "HSE06 often makes so wide a gap too narrow, by a few tenths of an eV or, in the widest, by over 2 eV, so levels may lie further from one edge or both than is given, and one just inside the true gap may be missed."]}, "run_times": {"this_property": ["Our DFT code, r²SCAN single point (12 atoms, 45 k-points): 6 s on 4 vCPUs (AMD EPYC 9R45).", "Our DFT code, HSE06 single point with band energies (12 atoms, 45 k-points, bands at 4 k-points): 86 s on 16 vCPUs (AMD EPYC).", "Our DFT code, r²SCAN single point with band energies (12 atoms, 108 k-points, bands at 4 k-points): 20 s on 4 vCPUs (AMD EPYC).", "Our DFT code, r²SCAN DFPT Γ-point phonons, permittivity and Born charges with their ground state (12 atoms, 80 k-points, further k-points of its own for the field's response): 86 s on 16 vCPUs (AMD EPYC).", "pydefect, finite-size charge corrections, 18 runs: 2 to 4 s each on 4 vCPUs (AMD EPYC), summing to 48 s.", "Its runs, timed or not, include those on the perfect crystal, and the semilocal search for the defect's structures."]}}